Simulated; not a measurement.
{"formula": "Ti4In2C", "space_group": "I4_1/amd", "property": "plasma frequency and Fermi velocity", "method": {"name": "r²SCAN", "program": "The DFT code and BoltzTraP2 26.3.1", "known_error": "In our tests on 28 metals, its plasma frequencies missed the measured ones by 13% in the median and were mostly too high, most of all in the magnets Fe and FeSn, at 1.7 and 2.6 times the measured."}, "notes": ["BoltzTraP2 interpolated the bands from 245 irreducible k-points. The sums over the Fermi surface are at 300 K, without spin–orbit coupling. The plasma frequency is Drude's, unscreened. All electrons are taken to have one mean free path λ, which isn't calculated. Correlations that make electrons heavier are left out.", "These are the figures of the magnetic order that is given, and can change much with that order.", "The remaining notes are on the crystal's structure and ground state.", "r²SCAN can give a metal moments that are too large, or that the real one lacks, and can choose the wrong order."], "structure": {"origin_choice": 2, "cell": {"a": 4.208, "c": 25.806}, "sites": [["Ti", "8e", 0, 0.25, 0.1228], ["Ti", "8e", 0, 0.25, 0.7919], ["In", "8e", 0, 0.25, 0.2945], ["C", "4a", 0, 0.75, 0.125]], "relaxed_in": "r²SCAN", "starting_structure": "a calculated one, made by putting other elements into a structure from the Materials Project or the Crystallography Open Database and relaxing it with the learned potential PET-OMat"}, "values": {"plasma_frequency_eV": 2.15, "rms_fermi_velocity_1e5_m_per_s": 2.66, "resistivity_times_mean_free_path_1e-16_ohm_m2": 29.4, "lowest_plasma_frequency_eV": 2.11, "highest_plasma_frequency_eV": 2.23, "resistivity_times_mean_free_path_along_best_axis_1e-16_ohm_m2": 29.2, "resistivity_times_mean_free_path_along_worst_axis_1e-16_ohm_m2": 29.4, "spin_polarisation_of_current_percent": -20}, "ground_state": {"method": "r²SCAN", "program": "dft", "energy_above_hull_meV_per_atom": 29, "magnetic_order": "ferromagnetic"}, "notes_on_the_results": {"notes": ["The plasma frequency is 2.11 eV in the ab plane and 2.23 along c, with a root mean square of 2.15.", "The resistivity times λ is 29.4 × 10⁻¹⁶ Ω m² in the ab plane and 29.2 along c, with a harmonic mean of 29.4.", "The mean plasma frequency is 1.36 eV for the majority spin and 1.66 eV for the minority spin, which add in squares. In these sums the two spins have 0.13 and 0.28 states per eV and atom, with root-mean-square velocities of 2.96 and 2.50 × 10⁵ m/s. With one relaxation time, the current's spin polarisation is 20%, in favour of the minority spin."]}, "run_times": {"this_property": ["r²SCAN single point with band energies, 5 runs (14 atoms, 400 k-points, spin-polarised): from 19 s (bands at 45 k-points) to 53 s (bands at 320 k-points) on 16 vCPUs (AMD EPYC), summing to 2.9 min.", "BoltzTraP2, band interpolation and Boltzmann transport, 3 runs (14 atoms, 18 bands): from 4 s (45 irreducible k-points) to 6 s (245 irreducible k-points) on 4 vCPUs (AMD EPYC), summing to 14 s.", "Together these used 48 vCPU-minutes."]}}